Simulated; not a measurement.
{"formula": "Li4FeAlO6", "space_group": "C2", "property": "orbital make-up of the electronic states", "method": {"name": "r²SCAN+U (U = 2.5 eV on Fe), with Löwdin's projections of the states", "program": "our DFT code", "known_error": "In our tests on eleven compounds of Cr to Ni, VASP's U, which acts on other orbitals than our DFT code's, gave the d states 1 to 9 points more of the valence edge, in one made the lowest empty state another band's, and moved the d states' centre up by up to 0.4 eV and the anion's p down by up to 0.6 in the five where those were compared, while another choice of orbitals often changes a share by 10 to 60% of itself."}, "notes": ["Our DFT code projects the states on free atoms' orbitals, made orthogonal by Löwdin's method, and our own script averages over energy, so counts and shares are approximate.", "A shell's centre is the mean energy of the middle 80% of its filled states, over all its element's atoms, and its marks are the means around their 10% and 90% points. Its count includes its share of the bonds, so a formally empty shell has one too.", "What a shell has below the lowest energy that is counted, as in the 2s bands of N, O and F, is left out, so its count can be short.", "Energies are from the valence-band top, and states are counted down to −12 eV. A shell may have gaps between its marks, so its centre is a mean and needn't be a level. Weight in a distant band can pull a mark far out, and the centre too.", "The U lowers the filled states of the shell that it acts on and raises the empty ones, so these figures depend on its size.", "The shares of the highest filled and the lowest empty state are means over any states that are degenerate with them. Those within 0.3 eV can differ, since a flatter band nearby can outweigh that state.", "The rest of the states lies in shells that aren't named, such as most elements' outer s, or in no orbital, as between the atoms. Most metals' empty p shells aren't projected on, so their neighbours' counts and shares take in part of that weight.", "The remaining notes are on the crystal's structure and ground state.", "In our tests on oxides, the gap in r²SCAN with a U missed measured ones by 0.5 eV on average, and was about as often too wide as too narrow.", "r²SCAN+U can choose the wrong magnetic order, or give one to a crystal that really has none."], "caution": "The crystal's structure or ground state is in some doubt; see the notes after the results.", "values": {"filled_shells": {"Fe 3d": {"electrons_per_atom": 5.6, "centre_eV": -5.29, "lower_mark_eV": -6.8, "upper_mark_eV": -2.2}, "Al 3p": {"electrons_per_atom": 0.6, "centre_eV": -3.59, "lower_mark_eV": -5.3, "upper_mark_eV": -1.5}, "O 2p": {"electrons_per_atom": 5.1, "centre_eV": -2.17, "lower_mark_eV": -4.7, "upper_mark_eV": -0.4}}, "shares_within_0.3_eV_of_the_valence_band_top_percent": {"O 2p": 97, "Fe 3d": 1, "the rest": 1}, "shares_within_0.3_eV_of_the_conduction_band_bottom_percent": {"O 2p": 63, "Fe 3d": 31, "Al 3p": 1, "the rest": 5}, "shares_of_the_highest_filled_state_percent": {"O 2p": 97, "Fe 3d": 2, "the rest": 1}, "shares_of_the_lowest_empty_state_percent": {"O 2p": 61, "Fe 3d": 32, "Al 3p": 1, "the rest": 6}}, "structure": {"cell": {"a": 4.883, "b": 8.449, "c": 4.984, "beta": 109.3}, "sites": [["Li", "2a", 0, 0, 0], ["Li", "2a", 0, 0.3216, 0], ["Li", "2a", 0, 0.6757, 0], ["Li", "2b", 0, 0.1634, 0.5], ["Fe", "2b", 0, 0.831, 0.5], ["Al", "2b", 0, 0.4969, 0.5], ["O", "4c", 0.2146, 0.6653, 0.7254], ["O", "4c", 0.242, 0.8424, 0.2791], ["O", "4c", 0.2491, 0.4816, 0.2774]], "relaxed_in": "r²SCAN+U (U = 2.5 eV on Fe)", "starting_structure": "a calculated one from the Open Quantum Materials Database"}, "ground_state": {"method": "r²SCAN+U", "program": "our DFT code", "energy_above_hull_meV_per_atom": 0, "magnetic_order": "antiferromagnetic", "kind_of_order_is_decided_in_this_method": false}, "notes_on_the_results": {"notes": ["The remaining notes are on the crystal's structure and ground state.", "The magnetic order is undecided, since the lowest states are too close to rank with confidence.", "The gap depends on the order: in r²SCAN+U and on the same k-points, another state, with a net moment of 3.0 μB per formula unit, has a gap that is 0.28 eV narrower."]}, "run_times": {"this_property": ["Our DFT code, r²SCAN+U single point with density of states (24 atoms, 108 k-points, 1,014-point k-mesh for the density of states, spin-polarised): 35 s on 16 vCPUs (AMD EPYC)."]}}